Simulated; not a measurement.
{"material": "A free film of tetragonal (P4₂/nmc) HfO2 with (101) faces, 6 layers of cations thick, at its crystal's own lattice, with 2 × (H2O taken up) on each face of the cell, doped with 1 × (1 Ti for Hf) in the cell", "series": ["A free film of tetragonal (P4₂/nmc) HfO2 with (101) faces, 6 layers of cations thick, at its crystal's own lattice, with both faces ended alike, doped with 1 × (1 Ti for Hf) in the cell. What changes is the ending.", "A free film of HfO2, 6 layers of cations thick, with 4 in each, at its crystal's own lattice, with 2 × (H2O taken up) on each face of the cell, doped with 1 × (1 Ti for Hf) in the cell. What changes is the phase and its face.", "A free film of tetragonal (P4₂/nmc) HfO2 with (101) faces, 6 layers of cations thick, at its crystal's own lattice, with 2 × (H2O taken up) on each face of the cell, doped with 1 × (a dopant's neutral group) in the cell. What changes is the dopant.", "A free film of a compound in the phase tetragonal (P4₂/nmc) with (101) faces, 6 layers of cations thick, at its crystal's own lattice, with 2 × (H2O taken up) on each face of the cell, doped with 1 × (1 Ti for the host's cation) in the cell. What changes is the compound."], "method": "Plane-wave PAW DFT in VASP 6.6.1, with static nuclei and a 600 eV cutoff, on a neutral periodic film of Hf23TiO52H8 with 14 Å of vacuum and a dipole correction. It was cut from the crystal's r²SCAN+rVV10 structure (indexed on a cell of 3.565, 3.565 and 5.157 Å at 90.0°, 90.0° and 90.0°), with a face of 7.131 × 7.212 Å at 60.4°. Energies are on a 1×2 k-mesh that is shifted off Γ. Levels are on a 2×2 one with Γ, which can miss a band's edge, and so are HSE06's energies, as differences from r²SCAN+rVV10's. One-shot HSE06 is HSE06's energy and levels on r²SCAN+rVV10's orbitals, without self-consistency. There is no vibrational energy, substrate or electrode. The cell has 24 cation sites, 4 in each layer, so the dopants aren't dilute. At each depth the learned potential PET-MAD, with an electrostatic term of ours, searched their sites and surroundings, from the undoped film's r²SCAN+rVV10 structure. The dopants stay in the named layers of cations, or for an anion beside them, and anything that only balances their charge may lie about a layer further. The middle is only 2 layers under a face's, so it isn't the bulk. It is both central layers, which dopants may share, so the sign of the vacuum's step there can depend on which the search took. The faces' water and hydroxyls start as in the undoped film. Their protons may move, and their O may be replaced or taken, but they weren't otherwise searched again. A vacancy is the undoped film's site that ends empty, so one at an adsorbed water's or hydroxyl's place means that this has filled the vacancy in the lattice. r²SCAN+rVV10 relaxed the lowest few, with every atom free and steps from PET-MAD, and the other functionals' values are single points on the lowest that keeps the phase, or failing that the lowest. For the solution energy the undoped film takes up 1 cation of rutile TiO2 and gives off 1 cation of monoclinic HfO2. By our own mark, a doped film keeps its phase if the bonds of the half of its cations that lie furthest from the dopants are, as vectors, within 0.16 Å of the undoped film's on average.", "known_errors": ["r²SCAN+rVV10's segregation energies, against 4 estimated from annealed surfaces (Y in ZrO2 and Al2O3, Ca in MgO and Mg in Al2O3): 143% off on average (our mark is 50%), and 3 are too large in size; 4 of 4 have the right sign. This missed our marks. Their trends across dopants, and the solution energies, are unchecked.", "The crystals' ionisation energies in HSE06, one-shot or self-consistent, against 9 from photoemission on oxides and GaN: 7% off on average (our mark is 10%), and 3 are too large in size; the changes between them are 71% off (mark 50%), and 24 of 27 go the right way. This missed our marks.", "A search with twice the effort, from another seed, found a lower form, by over 0.05 eV a cell, in 3 of 35 of the dopants' depths that keep their phase. The largest gain was 1.05 eV a cell, or 70% of their mean solution energy.", "With hydrogen on the faces, the levels depend on which of several nearly tied arrangements is lowest. In 33 of our first 94 watered films with several forms, those within 0.1 eV of each other differed by over 0.5 eV in the vacuum's step, and by up to 1.9 eV, or 30% of an ionisation energy.", "In PBEsol, Quantum ESPRESSO's energies for each area differ from VASP's by 1.1% on average, in 82 of our bare films.", "On average over the 348 of our bare HfO2 films that had both, one-shot HSE06 differs from self-consistent HSE06 by 0.3% in the energy for each area, +0.05 eV (+0.6%) in the ionisation energy and +0.13 eV (+2.5%) in the gap.", "Another code, our DFT code, with its own PAW files, puts the polar, antipolar and tetragonal crystals' r²SCAN+rVV10 energies over the monoclinic's within 2.1 meV per cation of VASP's, and within 3.5%.", "A dopant's own empty level may be further off. One-shot gaps are wider than self-consistent ones by 10% in TiO2, 32% in CeO2, and within 5% of them in our other compounds that had both.", "A doped film often has several nearly tied forms, and which is lowest can change the vacuum's step by 1 eV, or as much as its whole size."], "doubts": ["Some of these results are doubtful; see the notes after them."], "thickness_at_the_crystal's_density_nm": 1.76, "segregation_energy_eV_per_Ti": {"about": "The film's energy with the dopants there, over that with them in its middle.", "in the top layer": {"r²SCAN+rVV10": -0.745, "r²SCAN": -0.868, "PBEsol": -0.526, "LDA": -0.2, "one-shot HSE06": -0.949, "methods_agree_on_the_sign": "yes"}, "in the second layer": {"r²SCAN+rVV10": -0.149, "r²SCAN": -0.176, "PBEsol": -0.133, "LDA": -0.073, "one-shot HSE06": -0.184, "methods_agree_on_the_sign": "yes"}}, "about_the_edges": "Against the vacuum beside each face. The film's own edges are its last filled and first empty levels, wherever in the film they lie.", "the_undoped_film's_own_edges_eV": {"r²SCAN+rVV10": {"top": {"ionisation_energy": 6.85, "electron_affinity": 2.13}, "bottom": {"ionisation_energy": 6.93, "electron_affinity": 2.21}, "gap": 4.72}, "one-shot HSE06": {"top": {"ionisation_energy": 7.64, "electron_affinity": 1.65}, "bottom": {"ionisation_energy": 7.72, "electron_affinity": 1.73}, "gap": 5.99}}, "about_the_sites": "Coordinations are Hoppe's effective ones, with their weighted bond lengths, and charges are Bader's.", "with_the_dopants": {"in the top layer": {"search": "PET-MAD relaxed 427 starts, of which 18 left the phase, and r²SCAN+rVV10 relaxed 7. Of PET-MAD's starts, 6 came from the forms that like dopants or hosts take. The others ended +0.21 (out of the phase), +0.21 (out of the phase), +0.46 (out of the phase), +0.46 (out of the phase), +0.51 (out of the phase) and +0.65 (out of the phase) eV from this one.", "r²SCAN+rVV10_change_in_the_bonds_far_from_them_A": 0.22, "that_change_in_each_layer_from_the_top_A": [0.81, 0.59, 0.5, 0.37, 0.2, 0.08], "solution_energy_eV_per_Ti": {"r²SCAN+rVV10": -0.611, "r²SCAN": -0.724, "PBEsol": -0.414, "LDA": -0.105, "one-shot HSE06": -0.755, "methods_agree_on_the_sign": "yes"}, "change_from_the_undoped_film_in_the_top's_vacuum_over_the_bottom's_eV": {"r²SCAN+rVV10": -1.64, "r²SCAN": -1.63, "PBEsol": -1.46, "LDA": -1.45}, "the_film's_own_edges_eV": {"r²SCAN+rVV10": {"top": {"ionisation_energy": 5.21, "electron_affinity": 3.49}, "bottom": {"ionisation_energy": 6.92, "electron_affinity": 5.21}, "gap": 1.71}, "one-shot HSE06": {"top": {"ionisation_energy": 6.01, "electron_affinity": 2.5}, "bottom": {"ionisation_energy": 7.72, "electron_affinity": 4.21}, "gap": 3.51}}, "r²SCAN+rVV10_sites": [{"what": "Ti", "depth_under_the_top_layer_A": 0.26, "coordination": 5.8, "bond_A": 1.958, "bader_charge_e": 2.36}]}, "in the second layer": {"search": "PET-MAD relaxed 420 starts, of which 84 left the phase, and r²SCAN+rVV10 relaxed 9. Of PET-MAD's starts, 6 came from the forms that like dopants or hosts take. The others ended -0.44 (out of the phase), -0.35 (out of the phase), -0.30 (out of the phase), -0.26 (out of the phase), -0.22 (out of the phase), -0.21 (out of the phase), -0.21 (out of the phase) and +0.06 eV from this one.", "r²SCAN+rVV10_change_in_the_bonds_far_from_them_A": 0.09, "that_change_in_each_layer_from_the_top_A": [0.13, 0.17, 0.12, 0.13, 0.09, 0.04], "solution_energy_eV_per_Ti": {"r²SCAN+rVV10": -0.015, "r²SCAN": -0.032, "PBEsol": -0.021, "LDA": 0.022, "one-shot HSE06": 0.01, "methods_agree_on_the_sign": "too close to tell"}, "change_from_the_undoped_film_in_the_top's_vacuum_over_the_bottom's_eV": {"r²SCAN+rVV10": -0.48, "r²SCAN": -0.48, "PBEsol": -0.44, "LDA": -0.44}, "the_film's_own_edges_eV": {"r²SCAN+rVV10": {"top": {"ionisation_energy": 6.37, "electron_affinity": 3.35}, "bottom": {"ionisation_energy": 6.93, "electron_affinity": 3.9}, "gap": 3.02}, "one-shot HSE06": {"top": {"ionisation_energy": 7.16, "electron_affinity": 2.36}, "bottom": {"ionisation_energy": 7.72, "electron_affinity": 2.92}, "gap": 4.8}}, "r²SCAN+rVV10_sites": [{"what": "Ti", "depth_under_the_top_layer_A": 2.93, "coordination": 4.2, "bond_A": 1.889, "bader_charge_e": 2.31}]}, "in the middle": {"search": "PET-MAD relaxed 178 starts, of which 3 left the phase, and r²SCAN+rVV10 relaxed 3. Of PET-MAD's starts, 4 came from the forms that like dopants or hosts take. The others ended +0.00 and +0.01 eV from this one.", "r²SCAN+rVV10_change_in_the_bonds_far_from_them_A": 0.06, "that_change_in_each_layer_from_the_top_A": [0.05, 0.11, 0.17, 0.13, 0.08, 0.04], "solution_energy_eV_per_Ti": {"r²SCAN+rVV10": 0.134, "r²SCAN": 0.144, "PBEsol": 0.112, "LDA": 0.095, "one-shot HSE06": 0.194, "methods_agree_on_the_sign": "yes"}, "change_from_the_undoped_film_in_the_top's_vacuum_over_the_bottom's_eV": {"r²SCAN+rVV10": 0.35, "r²SCAN": 0.35, "PBEsol": 0.32, "LDA": 0.32}, "the_film's_own_edges_eV": {"r²SCAN+rVV10": {"top": {"ionisation_energy": 6.93, "electron_affinity": 3.85}, "bottom": {"ionisation_energy": 6.66, "electron_affinity": 3.59}, "gap": 3.08}, "one-shot HSE06": {"top": {"ionisation_energy": 7.72, "electron_affinity": 2.86}, "bottom": {"ionisation_energy": 7.45, "electron_affinity": 2.59}, "gap": 4.86}}, "r²SCAN+rVV10_sites": [{"what": "Ti", "depth_under_the_top_layer_A": 5.83, "coordination": 4.8, "bond_A": 1.937, "bader_charge_e": 2.33}]}}, "r²SCAN+rVV10_structure_with_the_dopants_in_the_top_layer": {"cell_A": [[7.131, 0.0, 0.0], [3.565, 6.269, 0.0], [0.0, 0.0, 34.6]], "fractional_positions": {"H": "0.3555 0.2060 0.7972; 0.0200 0.0634 0.7762; 0.6352 0.3169 0.7632; 0.0191 0.3501 0.7567; 0.0187 0.5138 0.2382; 0.9852 0.0043 0.2329; 0.6843 0.0610 0.2121; 0.1453 0.2336 0.2028", "O": "0.4066 0.0862 0.7800; 0.9247 0.1760 0.7590; 0.4956 0.3873 0.7501; 0.0851 0.4276 0.7443; 0.5701 0.7905 0.7284; 0.1027 0.7929 0.7188; 0.7174 0.0197 0.7019; 0.7738 0.4109 0.6933; 0.2065 0.0769 0.6907; 0.3413 0.4058 0.6818; 0.9145 0.6400 0.6553; 0.4585 0.6950 0.6535; 0.9173 0.0905 0.6457; 0.4584 0.0792 0.6289; 0.0684 0.2961 0.6092; 0.1307 0.7350 0.6064; 0.5630 0.3708 0.6036; 0.7132 0.6981 0.5930; 0.2864 0.9314 0.5685; 0.8142 0.0066 0.5678; 0.2611 0.4093 0.5595; 0.8063 0.3885 0.5416; 0.4816 0.0483 0.5208; 0.4182 0.5996 0.5204; 0.9058 0.6939 0.5163; 0.0676 0.0071 0.5071; 0.1615 0.3196 0.4834; 0.6386 0.2383 0.4820; 0.6084 0.7216 0.4731; 0.1545 0.7012 0.4549; 0.8303 0.3592 0.4349; 0.7650 0.9120 0.4345; 0.2524 0.0072 0.4306; 0.4102 0.3205 0.4212; 0.5111 0.6294 0.3976; 0.9822 0.5528 0.3956; 0.9549 0.0360 0.3876; 0.5024 0.0119 0.3692; 0.1783 0.6721 0.3501; 0.1152 0.2227 0.3489; 0.6004 0.3151 0.3446; 0.7554 0.6347 0.3358; 0.8646 0.9410 0.3109; 0.3260 0.8605 0.3108; 0.2899 0.3618 0.2998; 0.8583 0.3240 0.2839; 0.5272 0.9871 0.2682; 0.4693 0.5440 0.2644; 0.9354 0.6471 0.2552; 0.1272 0.9307 0.2473; 0.1700 0.2885 0.2263; 0.7378 0.1434 0.2251", "Hf": "0.4058 0.1541 0.7244; 0.8778 0.6821 0.7118; 0.4278 0.6190 0.7093; 0.7588 0.4517 0.6314; 0.2378 0.9660 0.6268; 0.2688 0.4189 0.6245; 0.7771 0.9202 0.6209; 0.1120 0.7599 0.5440; 0.5830 0.2757 0.5404; 0.1302 0.2246 0.5373; 0.6143 0.7279 0.5360; 0.4580 0.0740 0.4580; 0.9338 0.5854 0.4541; 0.4789 0.5335 0.4513; 0.9603 0.0398 0.4505; 0.8067 0.3828 0.3720; 0.2815 0.8979 0.3695; 0.8267 0.8509 0.3650; 0.3087 0.3514 0.3638; 0.1613 0.6971 0.2872; 0.6558 0.6698 0.2811; 0.6288 0.2149 0.2803; 0.1861 0.1496 0.2787", "Ti": "0.9390 0.1047 0.7051"}}, "notes_on_the_results": {"doubts": ["No film that was relaxed with the dopants in the top layer keeps its phase: the bonds far from them change by 0.22 Å. So the values there, and the segregation energies that count from them, include that rearrangement of the film, and depend on the search.", "The film with the dopants in the second layer is only metastable. Another, in which the bonds far from them change by 0.22 Å, lies 0.44 eV a cell lower in r²SCAN+rVV10. No barrier towards the lower film was calculated, so this one may only rest on a shoulder on the way there.", "The undoped film may have such a lower form too, whether or not its own record has found one, so this doesn't show that the dopants cause it."]}, "run_times": ["a crystal's r²SCAN+rVV10 relaxation in VASP, with steps from PET-MAD, 7 runs (6 to 12 atoms): 218 to 519 s each on 8 vCPUs (AMD EPYC).", "a search of the faces with the learned potential PET-MAD, 4 runs (72 to 84 atoms): 217 to 603 s each on 16 vCPUs (AMD EPYC).", "a film's r²SCAN+rVV10 relaxation in VASP, with steps from PET-MAD, 40 runs (72 to 84 atoms): 634 to 4,113 s each on 16 vCPUs (AMD EPYC, Intel Xeon).", "a crystal's r²SCAN+rVV10 relaxation in VASP, with steps from PET-MAD, 3 runs (12 to 24 atoms): 415 to 482 s each on 16 vCPUs (AMD EPYC).", "a search of the dopants' sites with the learned potential PET-MAD, 10 runs (84 atoms): 183 to 835 s each on 32 vCPUs (AMD EPYC, Intel Xeon).", "a search of the dopants' sites with the learned potential PET-MAD, 9 runs (84 atoms): 33 to 135 s each on 8 vCPUs (AMD EPYC, Intel Xeon).", "a film's single points in VASP, in r²SCAN+rVV10, r²SCAN, PBEsol and the LDA, with Bader's charges by critic2, 4 runs (84 atoms): 2,020 to 5,013 s each on 16 vCPUs (AMD EPYC, Intel Xeon).", "a film's one-shot HSE06 single point in VASP, after one in r²SCAN+rVV10, 4 runs (84 atoms): 1,128 to 3,450 s each on 32 vCPUs (AMD EPYC, Intel Xeon).", "a crystal's single points in VASP, in r²SCAN+rVV10, r²SCAN, PBEsol and the LDA, with Bader's charges by critic2, 2 runs (6 to 12 atoms): 170 to 244 s each on 8 vCPUs (AMD EPYC).", "a crystal's one-shot HSE06 single point in VASP, after one in r²SCAN+rVV10, 3 runs (6 to 12 atoms): 135 to 234 s each on 8 vCPUs (AMD EPYC).", "a crystal's single points in VASP, in r²SCAN+rVV10, r²SCAN, PBEsol and the LDA, with Bader's charges by critic2 (12 atoms): 176 s on 16 vCPUs (AMD EPYC)."]}